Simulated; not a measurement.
{"formula": "CsCuS4", "space_group": "P2_12_12_1", "property": "point defect", "of": {"defect": "S vacancy", "site": ["S", "4a", 0.1818, 0.9007, 0.0963]}, "method": {"name": "DD-RSH-CAM supercell at one k-point, with the atoms held where r²SCAN+rVV10 left them after a search in PBEsol, and corrected for its size", "program": "VASP 6.6.1, with our DFT code for the band gap and the permittivities, and pydefect 0.10.1 for the correction", "known_error": "Seven anion vacancies' levels were 0.2 eV from measured ones on average."}, "notes": ["Charges from +2 to −2 were calculated, in a supercell of 48 atoms whose images lie 10.2 Å apart. There, at one mean-value k-point, away from Γ, VASP relaxed 16 defect structures with PBEsol, and then, with r²SCAN+rVV10, the best at each charge that the defect held. A relaxation stops, often at its first step in the second functional, once it is predicted to gain under 4 meV more in the first or 8 meV in the second, and that gain is counted. One that runs out of steps may have up to 50 meV left. The size correction (after Kumagai and Oba) uses a static permittivity of 5.4 to 8.6 by axis. Of three sites it is on the one that is lowest at a charge of 0, by 0.01 and 0.18 eV in PBEsol. Its other charges were started only there, and on another site its levels may differ. Of the four sites that S has, only three were calculated.", "The remaining notes are on the crystal's structure and ground state.", "r²SCAN+rVV10 puts Cu's and Ag's filled d levels too high, so such a compound's gap is typically 0.6 to 1.1 eV too narrow, and can close."], "caution": "Some of these results are doubtful; see the notes after them.", "structure": {"cell": {"a": 5.208, "b": 8.713, "c": 13.472}, "sites": [["Cs", "4a", 0.1633, 0.0713, 0.3353], ["Cu", "4a", 0.0338, 0.1423, 0.0623], ["S", "4a", 0.0682, 0.568, 0.9239], ["S", "4a", 0.1212, 0.706, 0.5926], ["S", "4a", 0.1506, 0.3597, 0.8486], ["S", "4a", 0.1818, 0.9007, 0.0963]], "relaxed_in": "r²SCAN+rVV10", "starting_structure": "a measured one from the Crystallography Open Database"}, "values": {"stable_charges": null, "transition_levels": null}, "ground_state": {"method": "r²SCAN+rVV10", "program": "our DFT code", "energy_above_hull_meV_per_atom": 5, "magnetic_order": "none"}, "notes_on_the_results": {"notes": ["VASP then ran DD-RSH-CAM on five of the defect's structures and on the perfect cell, with the atoms held. Those are the states that were stable in r²SCAN or might become so, and the hybrid hasn't tested any other charge. The valence-band top is the perfect cell's highest level, moved by r²SCAN's step from its k-point to the true top, and the gap of 3.7 eV is DD-RSH-CAM's by our DFT code. DD-RSH-CAM's share of exact exchange falls from 100% at short range to 20% at long range, which is the inverse of the crystal's electronic permittivity, and is half way between at 0.4 Å. In our tests DD-RSH-CAM gives Cu₂O its measured gap, but makes those of CuCl, CuBr and CuI 0.5 to 0.8 eV too wide.", "Its levels in DD-RSH-CAM aren't settled, since not every run finished soundly.", "Counting from the valence-band top, the study from r²SCAN+rVV10's energies, in HSE06's gap of 2.8 eV, has (+1/0) at 0.49 eV; (0/−1) at 1.76 eV; (−1/−2) at 2.12 eV. That puts (+1/0) 2.35 eV, (0/−1) 1.08 eV and (−1/−2) 0.72 eV below HSE06's conduction-band bottom. Not all of that study's levels are settled.", "These further numbers aren't settled. By DD-RSH-CAM's own states, at +1, 0, −1 and −2, (+1/0) lies 0.50 eV above the valence-band top, (0/−1) lies 1.08 eV below the conduction-band bottom and (−1/−2) lies 0.93 eV below the conduction-band bottom."]}, "run_times": {"this_property": ["Our DFT code, r²SCAN DFPT permittivity and Born charges with their ground state (24 atoms, 30 k-points, further k-points of its own for the field's response): 71 s on 16 vCPUs (AMD EPYC).", "Our DFT code, RPA@r²SCAN dielectric matrix at one q-point with its ground state (24 atoms, 2 k-points, 2,550 empty bands, 100 eV screening cutoff): 5.3 min on 16 vCPUs (Intel Xeon).", "Our DFT code, DD-RSH-CAM single point (24 atoms, 20 k-points): 3.0 min on 32 vCPUs (Intel Xeon).", "Our DFT code, DD-RSH-CAM's screened stand-in single point with band energies (24 atoms, 20 k-points, bands at 3 k-points): 4.6 min on 32 vCPUs (Intel Xeon).", "Our DFT code, r²SCAN single point (24 atoms, 16 k-points): 16 s on 4 vCPUs (AMD EPYC).", "Our DFT code, r²SCAN single point (24 atoms, 60 k-points): 18 s on 16 vCPUs (AMD EPYC).", "Our DFT code, r²SCAN single point with band energies, 3 runs (24 atoms, 16 k-points): from 12 s (bands at 19 k-points) to 35 s (bands at 48 k-points) on 16 vCPUs (AMD EPYC), summing to 64 s.", "Our DFT code, HSE06 single point with band energies (24 atoms, 20 k-points, bands at 3 k-points): 5.0 min on 32 vCPUs (Intel Xeon).", "Our DFT code, r²SCAN single point with band energies (24 atoms, 54 k-points, bands at 4 k-points): 11 s on 16 vCPUs (AMD EPYC).", "Our DFT code, r²SCAN DFPT Γ-point phonons, permittivity and Born charges with their ground state (24 atoms, 30 k-points, further k-points of its own for the field's response): 2.4 min on 16 vCPUs (AMD EPYC).", "pydefect, finite-size charge corrections, 18 runs: 2 to 3 s each on 4 vCPUs, summing to 39 s.", "Its runs, timed or not, include those on the perfect crystal, and the semilocal search for the defect's structures."]}}